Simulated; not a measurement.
{"series": "ZnO, in a cell of 48 formula units, as a film", "what_changes": "the strain", "about": "These values are gathered from the members' own records, and the series may have further members that aren't given here. A pair of members is compared in the methods that have both. The methods disagree on it if two put it in opposite orders, each by more than any stated margin, and it's otherwise too close to tell if one is within that margin. Signs are counted likewise. A percentage is null where the mean size is within the margin. Agreement between methods doesn't show that they're right.", "quantities": [{"quantity": "the wurtzite phase's gap, in eV", "methods_and_checks": ["DFT, from structures that the learned potential PET-MAD proposed. Each semilocal functional has its own relaxations, and any other method is a single point on those of r²SCAN+rVV10. A film is a bulk cell, strained from its own composition's stress-free wurtzite phase. The gap counts a defect's level. The nearest checks against measurements follow. The HSE06 gap, against AlScN, AlBN, AlYN and ZnMgO films: 12% off on 13 values (mark 10%); the changes are 39% off; 7 of 8 go the right way. This missed our marks."], "members": [{"member": "-3%", "r²SCAN+rVV10": 1.17, "r²SCAN": 1.21, "PBEsol": 0.67, "LDA": 0.77, "HSE06": 2.52, "G₀W₀@r²SCAN": 3.05}, {"member": "-2%", "r²SCAN+rVV10": 1.19, "r²SCAN": 1.23, "PBEsol": 0.69, "LDA": 0.78, "HSE06": 2.54, "G₀W₀@r²SCAN": 3.07}, {"member": "-1%", "r²SCAN+rVV10": 1.2, "r²SCAN": 1.25, "PBEsol": 0.71, "LDA": 0.8, "HSE06": 2.56, "G₀W₀@r²SCAN": 3.09}, {"member": "0%", "r²SCAN+rVV10": 1.21, "r²SCAN": 1.26, "PBEsol": 0.72, "LDA": 0.81, "HSE06": 2.57, "G₀W₀@r²SCAN": 3.09}, {"member": "1%", "r²SCAN+rVV10": 1.22, "r²SCAN": 1.27, "PBEsol": 0.73, "LDA": 0.82, "HSE06": 2.57, "G₀W₀@r²SCAN": 3.09}, {"member": "2%", "r²SCAN+rVV10": 1.23, "r²SCAN": 1.27, "PBEsol": 0.74, "LDA": 0.83, "HSE06": 2.57, "G₀W₀@r²SCAN": 3.08}, {"member": "3%", "r²SCAN+rVV10": 1.23, "r²SCAN": 1.28, "PBEsol": 0.74, "LDA": 0.83, "HSE06": 2.57, "G₀W₀@r²SCAN": 3.07}], "agreement": {"margin": 0.03, "all methods": {"on_each_member's_sign": {"agree": 7, "disagree": 0}, "on_each_pair's_order": {"agree": 2, "disagree": 0, "too_close_to_tell": 19}}, "r²SCAN against r²SCAN+rVV10": {"on_each_member's_sign": {"agree": 7, "disagree": 0}, "on_each_pair's_order": {"agree": 6, "disagree": 0, "too_close_to_tell": 15}, "mean_difference": 0.0457, "mean_absolute_difference_as_percent_of_the_mean_size": 3.8, "mean_absolute_difference_in_changes_between_members_as_percent_of_their_mean_size": null}, "PBEsol against r²SCAN+rVV10": {"on_each_member's_sign": {"agree": 7, "disagree": 0}, "on_each_pair's_order": {"agree": 6, "disagree": 0, "too_close_to_tell": 15}, "mean_difference": -0.493, "mean_absolute_difference_as_percent_of_the_mean_size": 40.8, "mean_absolute_difference_in_changes_between_members_as_percent_of_their_mean_size": null}, "LDA against r²SCAN+rVV10": {"on_each_member's_sign": {"agree": 7, "disagree": 0}, "on_each_pair's_order": {"agree": 6, "disagree": 0, "too_close_to_tell": 15}, "mean_difference": -0.401, "mean_absolute_difference_as_percent_of_the_mean_size": 33.3, "mean_absolute_difference_in_changes_between_members_as_percent_of_their_mean_size": null}, "HSE06 against r²SCAN+rVV10": {"on_each_member's_sign": {"agree": 7, "disagree": 0}, "on_each_pair's_order": {"agree": 4, "disagree": 0, "too_close_to_tell": 17}, "mean_difference": 1.35, "mean_absolute_difference_as_percent_of_the_mean_size": 111.8, "mean_absolute_difference_in_changes_between_members_as_percent_of_their_mean_size": null}, "G₀W₀@r²SCAN against r²SCAN+rVV10": {"on_each_member's_sign": {"agree": 7, "disagree": 0}, "on_each_pair's_order": {"agree": 2, "disagree": 0, "too_close_to_tell": 19}, "mean_difference": 1.87, "mean_absolute_difference_as_percent_of_the_mean_size": 154.9, "mean_absolute_difference_in_changes_between_members_as_percent_of_their_mean_size": null}}}, {"quantity": "the barrier to uniform reversal by the layered hexagonal structure, in meV per formula unit", "methods_and_checks": ["DFT, from structures that the learned potential PET-MAD proposed. Each semilocal functional has its own relaxations, and any other method is a single point on those of r²SCAN+rVV10. A film is a bulk cell, strained from its own composition's stress-free wurtzite phase. A barrier is its top over the starting state, so it leaves out the larger climb from any lower structure on the way. Barriers have no measured values. The nearest checks against measurements follow, for r²SCAN+rVV10. The steepest slope of a uniform reversal's energy against its polarisation, in stress-free cells, against alloy films' coercive fields: 4.0 times as large on 9 values (mark 50%). This missed our marks. In clamped AlScN it's 6 times. Films switch by nuclei and moving walls. That slope's relative changes, against those of coercive fields: the changes are 39% off; 12 of 14 go the right way. This met our marks."], "members": [{"member": "-3%", "r²SCAN+rVV10": 469.0, "r²SCAN": 450.0, "PBEsol": 442.9, "LDA": 490.4, "HSE06": 489.0, "RPA@r²SCAN": 501.1}, {"member": "-2%", "r²SCAN+rVV10": 385.1, "r²SCAN": 372.6, "PBEsol": 367.3, "LDA": 404.8, "HSE06": 411.2, "RPA@r²SCAN": 415.8}, {"member": "-1%", "r²SCAN+rVV10": 313.3, "r²SCAN": 306.3, "PBEsol": 302.7, "LDA": 331.6, "HSE06": 344.3, "RPA@r²SCAN": 342.1}, {"member": "0%", "r²SCAN+rVV10": 251.5, "r²SCAN": 249.1, "PBEsol": 247.0, "LDA": 268.8, "HSE06": 286.3, "RPA@r²SCAN": 278.1}, {"member": "1%", "r²SCAN+rVV10": 197.8, "r²SCAN": 199.0, "PBEsol": 198.6, "LDA": 214.3, "HSE06": 235.6, "RPA@r²SCAN": 222.1}, {"member": "2%", "r²SCAN+rVV10": 150.6, "r²SCAN": 154.7, "PBEsol": 155.8, "LDA": 166.5, "HSE06": 190.6, "RPA@r²SCAN": 172.6}, {"member": "3%", "r²SCAN+rVV10": 108.8, "r²SCAN": 114.9, "PBEsol": 117.4, "LDA": 123.9, "HSE06": 149.5, "RPA@r²SCAN": 128.4}], "agreement": {"margin": 2.0, "all methods": {"on_each_member's_sign": {"agree": 7, "disagree": 0}, "on_each_pair's_order": {"agree": 21, "disagree": 0}}, "r²SCAN against r²SCAN+rVV10": {"on_each_member's_sign": {"agree": 7, "disagree": 0}, "on_each_pair's_order": {"agree": 21, "disagree": 0}, "mean_difference": -4.21, "mean_absolute_difference_as_percent_of_the_mean_size": 2.8, "mean_absolute_difference_in_changes_between_members_as_percent_of_their_mean_size": 7.0}, "PBEsol against r²SCAN+rVV10": {"on_each_member's_sign": {"agree": 7, "disagree": 0}, "on_each_pair's_order": {"agree": 21, "disagree": 0}, "mean_difference": -6.34, "mean_absolute_difference_as_percent_of_the_mean_size": 3.9, "mean_absolute_difference_in_changes_between_members_as_percent_of_their_mean_size": 9.7}, "LDA against r²SCAN+rVV10": {"on_each_member's_sign": {"agree": 7, "disagree": 0}, "on_each_pair's_order": {"agree": 21, "disagree": 0}, "mean_difference": 17.7, "mean_absolute_difference_as_percent_of_the_mean_size": 6.6, "mean_absolute_difference_in_changes_between_members_as_percent_of_their_mean_size": 1.7}, "HSE06 against r²SCAN+rVV10": {"on_each_member's_sign": {"agree": 7, "disagree": 0}, "on_each_pair's_order": {"agree": 21, "disagree": 0}, "mean_difference": 32.9, "mean_absolute_difference_as_percent_of_the_mean_size": 12.3, "mean_absolute_difference_in_changes_between_members_as_percent_of_their_mean_size": 5.8}, "RPA@r²SCAN against r²SCAN+rVV10": {"on_each_member's_sign": {"agree": 7, "disagree": 0}, "on_each_pair's_order": {"agree": 21, "disagree": 0}, "mean_difference": 26.3, "mean_absolute_difference_as_percent_of_the_mean_size": 9.8, "mean_absolute_difference_in_changes_between_members_as_percent_of_their_mean_size": 3.6}}}, {"quantity": "the barrier on the lowest free path found, in meV per formula unit", "methods_and_checks": ["DFT, from structures that the learned potential PET-MAD proposed. Each semilocal functional has its own relaxations, and any other method is a single point on those of r²SCAN+rVV10. A film is a bulk cell, strained from its own composition's stress-free wurtzite phase. A barrier is its top over the starting state, so it leaves out the larger climb from any lower structure on the way. On a free path the rows of atoms needn't reverse in step, so its barrier depends on the cell's size. The main method is r²SCAN+rVV10. The other methods have only the saddle that is highest in the main one. Barriers have no measured values. The nearest checks against measurements follow, for r²SCAN+rVV10. The steepest slope of a uniform reversal's energy against its polarisation, in stress-free cells, against alloy films' coercive fields: 4.0 times as large on 9 values (mark 50%). This missed our marks. In clamped AlScN it's 6 times. Films switch by nuclei and moving walls. That slope's relative changes, against those of coercive fields: the changes are 39% off; 12 of 14 go the right way. This met our marks."], "members": [{"member": "-3%", "r²SCAN+rVV10": 85.6, "r²SCAN": 77.6, "PBEsol": 74.5, "LDA": 84.5, "HSE06": 71.0}, {"member": "-2%", "r²SCAN+rVV10": 80.5, "r²SCAN": 73.1, "PBEsol": 70.3, "LDA": 79.7, "HSE06": 67.6}, {"member": "-1%", "r²SCAN+rVV10": 75.1, "r²SCAN": 68.5, "PBEsol": 65.9, "LDA": 74.6, "HSE06": 64.0}, {"member": "0%", "r²SCAN+rVV10": 69.5, "r²SCAN": 63.7, "PBEsol": 61.4, "LDA": 69.4, "HSE06": 60.4}, {"member": "1%", "r²SCAN+rVV10": 63.8, "r²SCAN": 58.9, "PBEsol": 56.9, "LDA": 64.1, "HSE06": 56.9}, {"member": "2%", "r²SCAN+rVV10": 57.9, "r²SCAN": 53.9, "PBEsol": 52.3, "LDA": 58.6, "HSE06": 53.5}, {"member": "3%", "r²SCAN+rVV10": 51.7, "r²SCAN": 48.4, "PBEsol": 47.1, "LDA": 52.6, "HSE06": 49.0}], "agreement": {"margin": 2.0, "all methods": {"on_each_member's_sign": {"agree": 7, "disagree": 0}, "on_each_pair's_order": {"agree": 21, "disagree": 0}}, "r²SCAN against r²SCAN+rVV10": {"on_each_member's_sign": {"agree": 7, "disagree": 0}, "on_each_pair's_order": {"agree": 21, "disagree": 0}, "mean_difference": -5.71, "mean_absolute_difference_as_percent_of_the_mean_size": 8.3, "mean_absolute_difference_in_changes_between_members_as_percent_of_their_mean_size": 14.3}, "PBEsol against r²SCAN+rVV10": {"on_each_member's_sign": {"agree": 7, "disagree": 0}, "on_each_pair's_order": {"agree": 21, "disagree": 0}, "mean_difference": -7.96, "mean_absolute_difference_as_percent_of_the_mean_size": 11.5, "mean_absolute_difference_in_changes_between_members_as_percent_of_their_mean_size": 19.6}, "LDA against r²SCAN+rVV10": {"on_each_member's_sign": {"agree": 7, "disagree": 0}, "on_each_pair's_order": {"agree": 21, "disagree": 0}, "mean_difference": -0.0857, "mean_absolute_difference_as_percent_of_the_mean_size": 0.9, "mean_absolute_difference_in_changes_between_members_as_percent_of_their_mean_size": 6.2}, "HSE06 against r²SCAN+rVV10": {"on_each_member's_sign": {"agree": 7, "disagree": 0}, "on_each_pair's_order": {"agree": 21, "disagree": 0}, "mean_difference": -8.81, "mean_absolute_difference_as_percent_of_the_mean_size": 12.7, "mean_absolute_difference_in_changes_between_members_as_percent_of_their_mean_size": 36.0}}}, {"quantity": "the polarisation that reverses by the layered hexagonal structure, in μC/cm²", "methods_and_checks": ["DFT, from structures that the learned potential PET-MAD proposed. Each semilocal functional has its own relaxations, and any other method is a single point on those of r²SCAN+rVV10. A film is a bulk cell, strained from its own composition's stress-free wurtzite phase. The nearest checks against measurements follow, for r²SCAN+rVV10. The polarisation, against the remanent one of AlScN, AlBN, AlYN, AlGdN, GaScN and ZnMgO films: 7% off on 15 values (mark 10%); the changes are 37% off; 6 of 6 go the right way. This met our marks."], "members": [{"member": "-3%", "r²SCAN+rVV10": 99.2, "r²SCAN": 98.1, "PBEsol": 99.0, "LDA": 102.2}, {"member": "-2%", "r²SCAN+rVV10": 94.5, "r²SCAN": 93.6, "PBEsol": 94.4, "LDA": 97.3}, {"member": "-1%", "r²SCAN+rVV10": 90.0, "r²SCAN": 89.2, "PBEsol": 89.9, "LDA": 92.6}, {"member": "0%", "r²SCAN+rVV10": 85.5, "r²SCAN": 84.9, "PBEsol": 85.6, "LDA": 88.1}, {"member": "1%", "r²SCAN+rVV10": 81.1, "r²SCAN": 80.5, "PBEsol": 81.5, "LDA": 83.7}, {"member": "2%", "r²SCAN+rVV10": 76.7, "r²SCAN": 76.2, "PBEsol": 77.3, "LDA": 79.4}, {"member": "3%", "r²SCAN+rVV10": 72.1, "r²SCAN": 71.7, "PBEsol": 73.2, "LDA": 75.0}], "agreement": {"margin": 0.3, "all methods": {"on_each_member's_sign": {"agree": 7, "disagree": 0}, "on_each_pair's_order": {"agree": 21, "disagree": 0}}, "r²SCAN against r²SCAN+rVV10": {"on_each_member's_sign": {"agree": 7, "disagree": 0}, "on_each_pair's_order": {"agree": 21, "disagree": 0}, "mean_difference": -0.7, "mean_absolute_difference_as_percent_of_the_mean_size": 0.8, "mean_absolute_difference_in_changes_between_members_as_percent_of_their_mean_size": 2.5}, "PBEsol against r²SCAN+rVV10": {"on_each_member's_sign": {"agree": 7, "disagree": 0}, "on_each_pair's_order": {"agree": 21, "disagree": 0}, "mean_difference": 0.257, "mean_absolute_difference_as_percent_of_the_mean_size": 0.4, "mean_absolute_difference_in_changes_between_members_as_percent_of_their_mean_size": 4.6}, "LDA against r²SCAN+rVV10": {"on_each_member's_sign": {"agree": 7, "disagree": 0}, "on_each_pair's_order": {"agree": 21, "disagree": 0}, "mean_difference": 2.74, "mean_absolute_difference_as_percent_of_the_mean_size": 3.2, "mean_absolute_difference_in_changes_between_members_as_percent_of_their_mean_size": 1.6}}}]}